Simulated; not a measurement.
{"formula": "Hf6MnSi2", "space_group": "P-62m", "property": "magnetocrystalline anisotropy and orbital moments", "method": {"name": "r²SCAN with spin–orbit coupling, in the projected form, by second variation, summed by tetrahedra", "program": "dft", "known_error": "On 20 ferromagnetic metals in our tests, given their measured structures and orders, it had the measured easy direction for 16 and the anisotropy constant within a factor of two for 10, but another order can reverse its sign. r²SCAN has no unique form for spins that can tilt. On 60 random magnets with small cells, in the DFT code but with smearing, older PAW data and coarser k-meshes, the spin–orbit part in its multicollinear form, which we trust less, differed from the projected form's by a median of 21%, and had the other sign for 6. In the projected form, second variation came within 10% of self-consistent runs for 56 of the 58 of those that had both."}, "notes": ["With so heavy an element, second variation can be a third off a self-consistent result.", "The anisotropy is for 0 K, and includes the dipolar energy. We haven't tested the orbital moments against measurements.", "An element's sites are numbered as they come in the structure.", "The remaining notes are on the crystal's structure and ground state.", "r²SCAN can give a metal moments that are too large, or that the real one lacks, and can choose the wrong order."], "values": {"anisotropy_constant_MJ_per_m3": -1.06, "anisotropy_energy_meV_per_magnetic_atom": -1.1, "easy_plane_at_right_angles_to": "c", "direction_is_clear_of_the_k_point_error": true, "spin_magnetisation_T": 0.17, "orbital_moments_μB": {"spins along c": {"Hf1": 0.0, "Hf2": -0.012, "Mn": -0.042}, "spins along a": {"Hf1": -0.011, "Hf2": -0.002, "Mn": -0.049}}}, "structure": {"cell": {"a": 7.342, "c": 3.649}, "sites": [["Hf", "3f", 0.408, 0, 0], ["Hf", "3g", 0.7477, 0, 0.5], ["Mn", "1a", 0, 0, 0], ["Si", "2d", "1/3", "2/3", 0.5]], "relaxed_in": "r²SCAN", "starting_structure": "a calculated one from the Alexandria database"}, "ground_state": {"method": "r²SCAN", "program": "dft", "energy_above_hull_meV_per_atom": 111, "magnetic_order": "ferromagnetic"}, "notes_on_the_results": {"notes": ["Spin–orbit coupling is added to the collinear state by second variation. In r²SCAN the spin moments within atomic spheres are Mn 2.48 μB.", "The spins lie in the plane at right angles to c. Along c they cost 1.13 meV per magnetic atom more, so K = −1.06 MJ/m³, to within about 0.16 from the k-points and how they are summed.", "In meV per magnetic atom, the energy along a less that along c is made of −0.80 from spin–orbit coupling in second variation with smearing, −0.34 from removing the smearing and +0.01 from the dipolar fields between the atoms (without a sample's shape). Half the change in each element's spin–orbit energy is Hf −0.81, Mn +0.18, Si −0.02. That splits what two elements cause together equally between them, and would add up to the first part if second order were exact.", "Orbital moments are means over a site's atoms, projected on orthogonalised (Löwdin) atomic orbitals, in second variation, and positive where parallel to the atom's spin.", "The anisotropy field 2|K|/M would be 15.7 T, but no field, magnetic hardness or energy product is given as a value where μ₀M is under 0.2 T.", "The dipolar part is summed over the spin density of the run without spin–orbit coupling. It leaves out each atom's field on itself, taking an atom to be all the points that lie nearest to it. With touching spheres as the atoms, it would be +0.00 meV per magnetic atom, in place of +0.01.", "In its projected form, r²SCAN sees the spin density only along the direction that is being tested, so a tilt of the spins away from that direction has no exchange field.", "The finest k-mesh has 6,750 points. The directions' energies are summed on it by tetrahedra, which have no smearing but converge more slowly with the k-mesh. The density, the spin and orbital moments and the elements' shares have a Gaussian smearing of 0.1 eV. The PAW data and the cutoff, of 528 eV, are the defaults of the DFT code."]}, "run_times": {"this_property": ["r²SCAN single point (9 atoms, 250 k-points, spin-polarised): 46 s on 4 vCPUs (Intel Xeon).", "NumPy and SciPy, dipolar sum over the spin density: 7 s on 4 vCPUs (Intel Xeon).", "r²SCAN single point with force-theorem magnetic anisotropy, continued from the converged state, 2 runs (9 atoms, 250 k-points, spin-polarised): 11 min (2,000-point k-mesh for the non-self-consistent bands) and 13 min (6,750-point k-mesh for the non-self-consistent bands) on 4 vCPUs (Intel Xeon).", "Together these used 1.7 vCPU-hours."]}}